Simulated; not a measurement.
{"formula": "KNaPaF6", "space_group": "P-3", "property": "magnetic ordering temperature, exchange couplings and magnons", "method": {"name": "r²SCAN fit to collinear orders' energies, with a classical Monte Carlo", "program": "The DFT code and UppASD 6.0.2", "known_error": "Our tests had too few crystals with such spins to give its error."}, "notes": ["These values belong to the calculated collinear order, which may well not be the real one, and another order would have others.", "The couplings are from the energies of collinear orders, with the relaxed crystal held. 12 runs were made, in cells of up to 36 atoms. The k-meshes have 18 to 36 points.", "The Curie–Weiss temperature is much rougher than an ordering temperature, and can have the wrong sign where couplings compete.", "With the same couplings, quantum spins S would have mean-field and Curie–Weiss temperatures (S + 1)/S times as large as these classical ones.", "The remaining notes are on the crystal's structure and ground state.", "Few compounds of Pa have been made, so a missing competing phase is likelier than usual.", "A partly filled 5f shell has several states in r²SCAN, and a calculation can end in one that is up to 0.1 eV per atom above the lowest, with another gap and another ranking of the magnetic orders.", "r²SCAN puts the filled 5f levels of protactinium too high and the empty ones too low, so the real gap may be much wider than r²SCAN's, as it was by 1.5 to 2 eV in our tests of three dioxides.", "With spin–orbit coupling a gap in r²SCAN is usually too narrow, so it needn't be nearer the real one than the gap without.", "r²SCAN can choose the wrong magnetic order, or give one to a crystal that really has none."], "caution": "Some of these results are doubtful; see the notes after them.", "values": {"neel_temperature_K": null}, "structure": {"cell": {"a": 6.248, "c": 7.808}, "sites": [["K", "2d", "1/3", "2/3", 0.1136], ["Na", "2c", 0, 0, 0.2743], ["Pa", "2d", "1/3", "2/3", 0.6261], ["F", "6g", 0.077, 0.389, 0.4018], ["F", "6g", 0.1102, 0.3815, 0.824]], "relaxed_in": "r²SCAN", "starting_structure": "a guess, made by putting other elements into another crystal's structure, and relaxing or resizing it with learned potentials"}, "ground_state": {"method": "r²SCAN", "program": "dft", "energy_above_hull_meV_per_atom": 0, "magnetic_order": "antiferromagnetic"}, "notes_on_the_results": {"notes": ["Because of the f moments of Pa, none of the figures below is given as a value.", "They are fitted to E = −Σ J e·e over pairs of unit vectors, so a positive J favours parallel spins. There are 5 couplings, out to 7.8 Å, which take in those of longer bonds. The fit misses the energies by 0.00 meV per spin, where those energies span 2.8 meV per spin. The spins are Pa 1.0 μB, by the orders' net moments. Spin–orbit coupling is left out, and the functional describes the f moments of Pa badly, so what follows may be far from the truth.", "The chief couplings in meV, each with the first atom's number of such neighbours and how their spins lie: Pa–Pa −0.92 (3 at 4.11 Å, opposed), 0.00 (6 at 6.25 Å, parallel), 0.00 (3 at 6.86 Å, opposed), 0.00 (3 at 7.48 Å, opposed), 0.00 (2 at 7.81 Å, parallel).", "All of one atom's couplings add up to: Pa +2.78 meV. In such a sum each counts as positive where it favours this order. In the model, parallel spins lie 2.8 meV per spin above this order, with the structure held.", "Cooled in UppASD, the model ends in another collinear order, under 0.01 meV per spin below this order. That gain is 0.1% of the cooled state's energy. In that state the Pa–Pa pairs at 6.86 Å that are opposed in this order have a mean cosine of +0.99, and the Pa–Pa pairs at 7.81 Å that are parallel in this order have a mean cosine of −0.99.", "In a classical Monte Carlo (UppASD) the cooled state orders at 4.1 K, against 11 K in mean field. That state isn't the collinear order that was calculated, but is nearly level with it and has no net moment either. In one direction its order has next to no stiffness, since its layers or chains are hardly coupled or since couplings cancel, and a lone layer or chain of such spins never quite orders. So the Monte Carlo's figure is only an estimate: the temperature at which the order spreads across the finite sample that was simulated, or across one of its layers. Whether and where the real crystal orders would depend on its anisotropy and on quantum fluctuations, which are left out. The Curie–Weiss temperature is −11 K for these classical spins.", "The remaining notes are on the crystal's structure and ground state.", "The ground state's moments on protactinium are the spins alone, without the orbital moments that spin–orbit coupling brings. The real moments on protactinium, and their order, may be quite different, or they may vanish."]}, "run_times": {"this_property": ["r²SCAN single point, 2 runs (18 atoms, 36 k-points, spin-polarised): 16 to 30 s each on 4 vCPUs (Intel Xeon).", "r²SCAN single point, 10 runs (36 atoms, spin-polarised): from 16 s (32 k-points) to 43 s (18 k-points) on 16 vCPUs (Intel Xeon), summing to 3.7 min.", "UppASD, classical Heisenberg Monte Carlo temperature scan with the model's ground state and spin waves (2 spins and 17 couplings per cell, supercells of some thousands of spins): 92 s on 16 vCPUs (AMD EPYC).", "Together these used 87 vCPU-minutes."]}}